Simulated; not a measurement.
{"formula": "TiCu2Zn4", "space_group": "Cmmm", "property": "magnetic ground state among collinear orders", "method": {"name": "r²SCAN", "program": "dft", "known_error": "On metals with no moment on V to Ni or in an f shell in our tests, it told rightly whether a magnet has a net moment or is an antiferromagnet in 4 of 7, gave moments to 7 of 18 that have no magnetic order, and made weak magnets' moments several times too large. Its competing phases and elements may have used any of our builds. Put on one zero, their energies agreed within 0.13 meV per atom in nine of ten, but about one magnetic run in fifty ended in another state."}, "notes": ["The moments are spins alone, and a site's is that within a sphere whose radius is about 0.4 of its atom's shortest bond.", "r²SCAN can give a metal moments that are too large, or that the real one lacks, and can choose the wrong order."], "caution": "Some of these results are doubtful; see the notes after them.", "values": {"magnetic_order": "antiferromagnetic", "kind_of_order_is_decided_in_this_method": true, "net_moment_μB_per_formula_unit": 0.0, "site_moments_μB": {"Ti": [0.44, -0.44]}, "list_of_orders": [{"order": "the ground state's order (spins opposed in half of the Ti–Ti pairs at 2.77 Å, none at 4.20 Å and half at 8.50 Å)", "energy_meV_per_magnetic_atom": -6.2}, {"order": "spins opposed in half of the Ti–Ti pairs at 2.77 Å, none at 4.20 Å and all at 8.50 Å", "energy_meV_per_magnetic_atom": -5.6}, {"order": "spins opposed in none of the Ti–Ti pairs at 2.77 Å, none at 4.20 Å and all at 8.50 Å", "energy_meV_per_magnetic_atom": -4.8}, {"order": "spins opposed in half of the Ti–Ti pairs at 2.77 Å, none at 4.20 Å and none at 8.50 Å", "energy_meV_per_magnetic_atom": -3.2}, {"order": "parallel spins", "energy_meV_per_magnetic_atom": 0}]}, "structure": {"cell": {"a": 4.208, "b": 16.517, "c": 2.745}, "sites": [["Ti", "2a", 0, 0, 0], ["Cu", "4j", 0, 0.4284, 0.5], ["Zn", "4i", 0, 0.2976, 0], ["Zn", "4j", 0, 0.151, 0.5]], "relaxed_in": "r²SCAN", "starting_structure": "a calculated one from the Alexandria database"}, "ground_state": {"method": "r²SCAN", "program": "dft", "energy_above_hull_meV_per_atom": 94}, "notes_on_the_results": {"notes": ["By their coarse meshes of k-points, the list's energies can be several meV off.", "Spins are opposed in half of the Ti–Ti pairs at 2.75 Å.", "This is the lowest state found from 12 collinear starts. The list's distances and energies, per Ti, are from rougher runs with fewer k-points, on the structure relaxed from parallel spins. With the two compared states relaxed and with the full k-points, this state lies 11.3 meV per Ti below parallel spins. The list leaves out further states, from −0.6 up.", "In its magnetic order, a distortion shifts atoms by up to 0.03 Å, which is averaged out in the structure that is given."]}}